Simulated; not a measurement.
{"formula": "In6S7", "space_group": "P2_1/m", "property": "relaxed structure and ground state", "method": {"name": "LAK", "program": "VASP 6.6.1", "in_general": "The crystal is relaxed with density functional theory in VASP, a plane-wave PAW code, using LAK, a meta-GGA functional, with spin. DFT starts from a learned potential's guess (PET-MAD or PET-OMat) where that lies near the starting structure, and from the starting structure too where the guess goes far. A few collinear magnetic orders are tried wherever a moment survives, and the relaxation keeps the starting symmetry unless such an order lowers it. All this is at 0 K, for perfectly ordered crystals, without zero-point energy, spin–orbit coupling, a Hubbard U or long-range dispersion forces. VASP gives the energies, forces and stresses, and our own optimiser moves the atoms and the cell, with the stress corrected for the finite cutoff."}, "values": {"volume_Å3_per_atom": 24.86, "density_g_per_cm3": 4.69, "formation_energy_eV_per_atom": -0.791, "band_gap_eV": 0.95, "least_direct_gap_eV": 0.95, "magnetic_order": "none"}, "structure": {"cell": {"a": 9.347, "b": 3.97, "c": 17.825, "beta": 102.27}, "sites": [["In", "2e", 0.0221, 0.25, 0.1032], ["In", "2e", 0.083, 0.25, 0.6284], ["In", "2e", 0.3269, 0.25, 0.9718], ["In", "2e", 0.4829, 0.25, 0.7832], ["In", "2e", 0.6417, 0.25, 0.452], ["In", "2e", 0.8197, 0.25, 0.6842], ["S", "2e", 0.1191, 0.25, 0.8538], ["S", "2e", 0.1735, 0.25, 0.5029], ["S", "2e", 0.2251, 0.25, 0.2313], ["S", "2e", 0.5401, 0.25, 0.0864], ["S", "2e", 0.5629, 0.25, 0.5882], ["S", "2e", 0.7432, 0.25, 0.3228], ["S", "2e", 0.8329, 0.25, 0.9665]], "relaxed_in": "LAK", "starting_structure": "a measured one from the Crystallography Open Database", "before_relaxation": {"space_group": "P2_1/m", "cell": {"a": 9.09, "b": 3.887, "c": 17.192, "beta": 101.95}, "sites": [["In", "2e", 0.0213, 0.25, 0.1044], ["In", "2e", 0.0662, 0.25, 0.6214], ["In", "2e", 0.3281, 0.25, 0.9682], ["In", "2e", 0.4704, 0.25, 0.7747], ["In", "2e", 0.6447, 0.25, 0.4535], ["In", "2e", 0.8181, 0.25, 0.6889], ["S", "2e", 0.1174, 0.25, 0.8461], ["S", "2e", 0.1654, 0.25, 0.4947], ["S", "2e", 0.2403, 0.25, 0.2283], ["S", "2e", 0.5359, 0.25, 0.0895], ["S", "2e", 0.5562, 0.25, 0.5906], ["S", "2e", 0.7563, 0.25, 0.3257], ["S", "2e", 0.8311, 0.25, 0.9675]]}}, "measured": ["Measured at an unlisted temperature: a = 9.090 Å, b = 3.887 Å, c = 17.192 Å and β = 101.95° (Hogg and Duffin, Acta Crystallographica 23, 111, 1967; COD 2310405). The relaxed volume is 8.8% larger. In the measured cell, the relaxed fractional coordinates put every atom within 0.18 Å of its measured place."], "notes_on_the_results": {"notes": ["Relaxed In₆S₇: space group P2_1/m, 26 atoms in the primitive cell, 24.86 Å³ per atom, 4.69 g/cm³", "Neighbours: In1, In3 and In5 have 6 S at 2.53 to 2.84 Å [InS₆ octahedron, uneven bonds, angles 83 to 100°]. In2 and In6 have 3 S at 2.55 to 2.63 Å and 1 In at 2.84 Å [InS₃, with angles of 90, 98, 100 and 101°]. In4 has 7 S at 3.10 to 3.71 Å [1 more S at 3.87 Å]. S1 has 3 In (1 at 2.54 and 2 at 2.59 Å). S2 has 3 In (1 at 2.55 and 2 at 2.64 Å). S3 has 5 In (2 at 2.58, 1 at 2.64 and 2 at 3.43 Å). S4 has 5 In (1 at 2.53, 2 at 2.67 and 2 at 3.10 Å). S5 has 5 In (4 at 2.63 to 2.74 and 1 at 3.71 Å). S6 has 5 In (2 at 2.60, 1 at 2.67 and 2 at 3.21 Å). S7 has 5 In (1 at 2.69, 2 at 2.83 and 2 at 2.84 Å).", "Formation energy: −0.791 eV per atom, from tetragonal In (space group I4/mmm) and orthorhombic S₈ (space group Fddd).", "Magnetism: no moments survive from a start with parallel spins.", "Band gap (LAK): 0.95 eV, direct, at the zone-boundary point k = (0, 0, 0.5). Here k is in the reciprocal axes of the conventional cell."]}, "run_times": {"this_calculation": ["The learned potential PET-MAD, first guess at the structure, which DFT may not use (26 atoms): 12 s on 4 vCPUs (Intel Xeon).", "VASP, LAK single point (26 atoms, 8 k-points, spin-polarised, light settings): 18 min on 4 vCPUs (AMD EPYC).", "The learned potential PET-OMat, finite-difference Hessian to precondition DFT's relaxation, 2 runs (26 atoms): 13 to 19 s each on 4 vCPUs (AMD EPYC).", "VASP, LAK relaxation, 2 runs (26 atoms): 29 min (36 k-points, 6 steps) and 30 min (16 k-points, 10 steps) on 16 vCPUs (AMD EPYC).", "VASP, LAK single point with band energies (26 atoms, 16 k-points, bands at 99 k-points): 35 min on 16 vCPUs (Intel Xeon).", "Together these used 26 vCPU-hours."]}}